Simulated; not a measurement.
{"step": "SiH3Cl* → SiH2Cl* + H*", "face": "HfSi(210)", "about": "Part of a network of reactions for the thermal atomic layer deposition of HfSi on itself. The slab was cut from the crystal at rev-vdW-DF2's lattice (a = 6.878, b = 3.778, c = 5.234 Å), and is 6.0 Å thick, with its lowest 42% of atoms held and Si outermost. In rev-vdW-DF2 it had the lowest surface energy of 39 endings of 9 low-index faces that aren't polar, each in its smallest cell, at chemical potentials midway between those of the film's equilibria with its two neighbouring solids. In rev-vdW-DF2's tests of this slab with Cl, CO and an adatom, a finer k-mesh than the energies' moved an energy of adsorption by up to 0.004 eV (0.2%), a wider cell (where the site was the same) by 0.009 eV (0.5%), and more held layers by 0.07 eV (4.1%), where the percentages are of those energies' mean size.", "method": "Plane-wave PAW DFT in our DFT code. rev-vdW-DF2 made the structures and vibrations, from starts that learned potentials proposed, and r²SCAN+rVV10, optB88-vdW and RPBE are single points on those structures. optB88-vdW is close kin to rev-vdW-DF2, so their agreement shows little, and RPBE has no dispersion, so it binds large fragments too weakly. A star marks what is adsorbed. Each fragment is alone in its cell on a clean face, where a film that grows is crowded and rough. Energies are electronic, with no zero-point energy unless they say so. The slab is Hf24Si24, with its lowest 20 atoms held, in a cell of 1.07 nm² by 22.5 Å, with a dipole correction. Its k-mesh is 2×2 shifted for structures and 3×3 for energies, which are extrapolated from a Gaussian smearing of 0.2 eV. Each energy had a search for lower electronic states. rev-vdW-DF2's also tested for a magnet, and the other methods have spin only where it found one. Wavenumbers are with the slab held still, so by the reduced mass the stretch of a bond to one of its atoms is too low, by up to about half where that atom is much the lighter. Reactants and products are each at their lowest found, and apart, from runs that aren't among those timed here. For a metal complex that any cycle doses, a whole silane, H2, O2, O3 and N2O, that is only among the forms in which it lands from the gas. Free molecules and solids were relaxed in rev-vdW-DF2 too, in cells and meshes of their own, and each method has one cutoff for them and the slab. Atoms count as bonded within 1.22 times the sum of their covalent radii plus 0.1 Å, and hollows of different stacking aren't told apart.", "search": "The learned potential PET-MAD began 18 scans and 40 guesses with the bonds half made, and refined the lowest, which it also tried at 24 other places. Another learned potential climbed from 32 copies of the lowest tops. DFT tried 4 of the lowest paths, and a lower one may exist. Moves between sites and conformers are taken to be faster than the step. One calculator jumped between all these structures, which is the likely cause of any warning on its trajectory's energy.", "known_errors": ["Against 15 barriers of small molecules on Ru, Rh, Ir and NiAl, derived from measurements (three are those of functionals that match molecular beams, one of them RPBE), the mean absolute error was 0.41 eV (46% of the mean size) in rev-vdW-DF2, 0.50 (55%) in r²SCAN+rVV10, 0.35 (39%) in optB88-vdW and 0.16 (18%) in RPBE. On average rev-vdW-DF2 put the 7 from the gas 0.56 eV (77%) too low, the 5 splittings on the surface 0.29 eV (31%) too low and the 3 recombinations 0.28 eV (22%) too high. In rev-vdW-DF2, 29 differences between them of over 0.2 eV (0.87 on average) were 58% off, and 86% had the right sign. So rev-vdW-DF2 missed our pass mark (0.2 eV and 25%, with differences under 50% off and 85% right in sign). RPBE met it. Trends between faces are barely tested. No measured case had a halogen, a precursor or a large ligand, or was on Mo or a silicide.", "A random 162 steps were searched again on PET-MAD alone, about three times as hard and from another seed. In rev-vdW-DF2 its top was over 0.1 eV lower (about 14% of a typical barrier) in 24, and that much higher in 11. Only 10 of the lower ones were converged saddles that lead to the products, and those were at most 0.5 eV lower.", "As a test of the program alone, VASP made r²SCAN+rVV10 single points on the same structures for 1099 steps of smaller fragments without spin. Its barriers differed from our DFT code's by a mean 0.004 eV (0.6% of their mean size), and by at most 0.03."], "outcome": "The top is a saddle that was converged on DFT's forces, with a negative curvature along its mode. DFT relaxations from its two sides gave the structures before and after it. Those could stop at 0.05 eV/Å, so either may be a shelf and no true minimum.", "top_above_the_reactants_eV": {"rev-vdW-DF2": 0.27, "r²SCAN+rVV10": 0.31, "optB88-vdW": 0.24, "RPBE": 0.23, "range": "0.08 eV, 30% of their mean size (0.07 eV without RPBE)"}, "top_above_the_free_molecule_eV": {"rev-vdW-DF2": -1.32, "r²SCAN+rVV10": -1.35, "optB88-vdW": -1.26, "RPBE": -0.46, "range": "0.89 eV, 81% of their mean size (0.09 eV without RPBE)", "signs": "agree"}, "reaction_energy_eV": {"rev-vdW-DF2": 0.01, "r²SCAN+rVV10": 0.07, "optB88-vdW": 0.0, "RPBE": 0.05, "range": "0.07 eV, of values near zero (0.07 eV without RPBE)", "signs": "too near zero to tell"}, "rates": {"about": "By transition-state theory, at kT/h over the highest in free energy of the top and the two sides, with no tunnelling, diffusion or count of equivalent paths. Where two fragments meet, a constant is per site, and is to be multiplied by both coverages. The adsorbate's atoms vibrate harmonically on a rigid slab, with imaginary modes and those under 50 cm⁻¹ raised to that, which understates the entropy of what is loosely bound.", "°C": [200, 300, 400], "forward": {"rev-vdW-DF2_zero_point_change_to_the_top_eV": -0.08, "rev-vdW-DF2_prefactor_over_the_top_at_300_°C_per_s": "1.9e+13", "log10_rate_constant_per_s": {"rev-vdW-DF2": [11.1, 11.6, 11.9], "r²SCAN+rVV10": [10.7, 11.2, 11.6], "optB88-vdW": [11.5, 11.9, 12.1], "RPBE": [11.5, 11.9, 12.2], "range": [0.8, 0.7, 0.6], "range_without_RPBE": [0.8, 0.7, 0.5]}}, "backward": {"rev-vdW-DF2_zero_point_change_to_the_top_eV": -0.02, "rev-vdW-DF2_prefactor_over_the_top_at_300_°C_per_s": "1.0e+13", "log10_rate_constant_per_s": {"rev-vdW-DF2": [10.5, 11.0, 11.4], "r²SCAN+rVV10": [10.7, 11.1, 11.4], "optB88-vdW": [10.7, 11.2, 11.5], "RPBE": [11.3, 11.6, 11.9], "range": [0.8, 0.6, 0.5], "range_without_RPBE": [0.2, 0.2, 0.1]}}, "from_the_gas": {"about": "Of an ideal gas that is trapped at every collision, and then either leaves or takes this step, on 15 sites a nm².", "collisions_per_site_and_s_at_10_Pa": [9900.0, 9000.0, 8300.0], "log10_chance_per_collision": {"rev-vdW-DF2": [0.0, 0.0, 0.0], "r²SCAN+rVV10": [0.0, 0.0, 0.0], "optB88-vdW": [0.0, 0.0, 0.0], "RPBE": [0.0, -0.1, -0.2], "range": [0.0, 0.1, 0.2], "range_without_RPBE": [0.0, 0.0, 0.0]}}}, "in_rev-vdW-DF2": {"apart": {"SiH3Cl*": "Si to 2 Hf and 1 Si; H to 1 Hf (×2); Cl to 1 Hf", "H*": "H to 2 Hf", "SiH2Cl*": "Si to 2 Hf; H to 1 Hf; Cl to 1 Hf"}, "along_the_path": {"before": {"eV_against_the_top_on_the_structures_mesh": -0.14, "parting_Si1–H3_Å": 1.62, "bonded": "Si to 2 Hf; H to 1 Hf; Cl to 1 Hf"}, "top": {"eV_against_the_top_on_the_structures_mesh": 0.0, "parting_Si1–H3_Å": 2.04, "bonded": "Si to 2 Hf; H to 1 Hf; Cl to 1 Hf"}, "after": {"eV_against_the_top_on_the_structures_mesh": -0.3, "parting_Si1–H3_Å": 2.86, "bonded": "Si to 2 Hf; H to 1 Hf; H to 2 Hf; Cl to 1 Hf"}}, "at_the_top": {"bonds_to_the_slab_Å": {"Si1–Hf(s)": [2.68, 3.19], "H3–Hf(s)": [1.98], "Cl5–Hf(s)": [2.53]}, "own_bonds_Å": {"Si1–H2": 1.51, "Si1–H4": 1.5, "Si1–Cl5": 2.35}, "bader_charge_e": -0.91, "bader_charges_e": {"Si1": 1.52, "H2": -0.64, "H3": -0.46, "H4": -0.64, "Cl5": -0.69}, "work_function_eV": {"clean": 4.4, "with_it": 4.59}, "d_band_centre_of_the_bonded_atoms_when_clean_eV": 1.42, "largest_move_of_a_slab_atom_Å": 0.21, "wavenumbers_cm-1": "448i 68 100 135 206 249 303 435 554 668 744 898 1326 2054 2115", "structure_Å": "Si1 0.00 0.00 1.74; H2 -1.06 0.64 2.60; H3 0.93 1.53 0.77; H4 1.22 -0.13 2.60; Cl5 -0.78 -2.15 2.27; Hf(s) 0.05 0.77 -0.82; Hf(s) -0.62 -2.42 -0.23"}}, "doubts": ["Some of these results are doubtful; see the notes after them."], "notes_on_the_results": {"doubts": ["On PET-MAD the molecule broke as it landed in 13 of 40 tries, so it probably also has a faster way to split than this one."]}, "run_times": ["a search for a fragment's poses with the learned potential PET-MAD (53 atoms): 157 s on 16 vCPUs (AMD EPYC).", "a search for a step's saddles with the learned potential PET-MAD (53 atoms): 313 s on 16 vCPUs (Intel Xeon).", "rev-vdW-DF2 search for a saddle and its ends in our DFT code, with the learned potential PET-MAD choosing the steps, 2 runs (53 atoms): 222 to 376 s each on 16 vCPUs (AMD EPYC).", "rev-vdW-DF2 relaxation of a slab in our DFT code (48 atoms): 69 s on 16 vCPUs (Intel Xeon).", "rev-vdW-DF2 single point on a slab in our DFT code, with a search for lower electronic states, 3 runs (48 to 53 atoms): 25 to 333 s each on 16 vCPUs (Intel Xeon).", "r²SCAN+rVV10 single point on a slab in our DFT code, with a search for lower electronic states, 2 runs (48 to 53 atoms): 90 to 94 s each on 16 vCPUs (AMD EPYC).", "optB88-vdW single point on a slab in our DFT code, with a search for lower electronic states, 2 runs (48 to 53 atoms): 45 to 50 s each on 16 vCPUs (AMD EPYC).", "RPBE single point on a slab in our DFT code, with a search for lower electronic states, 2 runs (48 to 53 atoms): 24 to 69 s each on 16 vCPUs (AMD EPYC, Intel Xeon).", "searches for saddles and their ends with a learned potential, and not DFT (53 atoms): 21 s on one shared H100.", "rev-vdW-DF2 force constants of an adsorbate by finite differences in our DFT code (53 atoms): 406 s on 16 vCPUs (Intel Xeon)."]}